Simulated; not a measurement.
{"formula": "K2TcF6", "space_group": "P-3m1", "property": "band gap and magnetic moments under pressure", "method": {"name": "r²SCAN, from cells of slightly less and more volume with the shape and atoms relaxed, at 0 K", "program": "dft", "known_error": "In our tests of r²SCAN on nine mostly stiff crystals without moments, the gap's dE/d ln V was on average 1.0 eV from the measured one and its dE/dP 7 meV per GPa, though a soft crystal's error per GPa can be many times that, and those tests say nothing of a magnet's slopes."}, "notes": ["The remaining notes are on the crystal's structure and ground state.", "r²SCAN can choose the wrong magnetic order, or give one to a crystal that really has none."], "caution": "Some of these results are doubtful; see the notes after them.", "structure": {"cell": {"a": 5.792, "c": 4.582}, "sites": [["K", "2d", "1/3", "2/3", 0.2934], ["Tc", "1a", 0, 0, 0], ["F", "6i", 0.1625, 0.8375, 0.7696]], "relaxed_in": "r²SCAN", "starting_structure": "a measured one from the Crystallography Open Database"}, "values": {"gap_slope_with_pressure_meV_per_GPa": -16.5, "gap_slope_with_log_volume_eV": 0.54, "least_direct_gap_slope_with_log_volume_eV": 0.42, "log_moment_slope_with_log_volume": 0.01, "hydrostatic_bulk_modulus_GPa": 32.8}, "ground_state": {"method": "r²SCAN", "program": "dft", "energy_above_hull_meV_per_atom": 0, "band_gap_eV": 2.81, "magnetic_order": "antiferromagnetic"}, "notes_on_the_results": {"notes": ["With 2% less and more volume (steps of 0.02 in ln V), and the shape and atoms relaxed, in the same magnetic order, the pressure changes by +0.70 and −0.61 GPa, which is a bulk modulus of 32.8 GPa. Each 1% of volume changes a by 0.28% and c by 0.44%.", "The r²SCAN gap changes by −11 meV when squeezed and by +11 meV when stretched, so dE/d ln V is 0.54 eV and dE/dP is −16.5 meV per GPa.", "The least direct gap changes by −8 meV when squeezed and by +8 meV when stretched, so its dE/d ln V is 0.42 eV and its dE/dP is −12.7 meV per GPa.", "The integral of the spin density's size, which is 0.35 μB per atom, changes by −0.03% when squeezed and by +0.02% when stretched, so d ln m/d ln V is 0.01.", "A slope of under 1 eV in the volume is within the method's error, so even its sign is unsure.", "The remaining notes are on the crystal's structure and ground state.", "Without a U, the gap in r²SCAN of a compound with moments on an open d shell can be several times too narrow."]}, "run_times": {"this_property": ["r²SCAN relaxation in a fixed cell, 7 runs (18 atoms, 160 k-points, spin-polarised): from 16 s (1 step) to 26 s (4 steps) on 16 vCPUs (AMD EPYC), summing to 2.5 min.", "r²SCAN single point with band energies, 3 runs (18 atoms, 160 k-points, bands at 59 k-points, spin-polarised): 15 to 22 s each on 16 vCPUs (AMD EPYC), summing to 54 s.", "Together these used 55 vCPU-minutes."]}}